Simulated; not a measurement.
{"formula": "FeIrZn", "space_group": "Cmcm", "property": "magnetocrystalline anisotropy and orbital moments", "method": {"name": "r²SCAN with spin–orbit coupling, in the projected form, by second variation, summed by tetrahedra", "program": "dft", "known_error": "On 20 ferromagnetic metals in our tests, given their measured structures and orders, it had the measured easy direction for 16 and the anisotropy constant within a factor of two for 10, but another order can reverse its sign. r²SCAN has no unique form for spins that can tilt. On 60 random magnets with small cells, in the DFT code but with smearing, older PAW data and coarser k-meshes, the spin–orbit part in its multicollinear form, which we trust less, differed from the projected form's by a median of 21%, and had the other sign for 6. In the projected form, second variation came within 10% of self-consistent runs for 56 of the 58 of those that had both."}, "notes": ["With so heavy an element, second variation can be a third off a self-consistent result.", "The anisotropy is for 0 K, and includes the dipolar energy. We haven't tested the orbital moments against measurements.", "The remaining notes are on the crystal's structure and ground state.", "r²SCAN puts the magnetic metals Cr, Fe and Co too low in energy beside many of their compounds, so one that has been made can seem unstable, most of all where that element is among its competing phases.", "r²SCAN can give a metal moments that are too large, or that the real one lacks, and can choose the wrong order."], "caution": "The crystal's structure or ground state is in some doubt; see the notes after the results.", "structure": {"cell": {"a": 2.802, "b": 13.387, "c": 4.252}, "sites": [["Fe", "4c", 0, 0.0581, 0.25], ["Ir", "4c", 0, 0.3959, 0.25], ["Zn", "4c", 0, 0.7262, 0.25]], "relaxed_in": "r²SCAN", "starting_structure": "a calculated one from the Alexandria database"}, "values": {"anisotropy_constant_MJ_per_m3": 3.04, "anisotropy_energy_meV_per_magnetic_atom": 0.76, "easy_axis": "[3 −1 0]", "hard_axis": "[1 0.13 0]", "direction_is_clear_of_the_k_point_error": true, "orbital_moments_μB": {"spins along [3 −1 0]": {"Fe": 0.094, "Ir": -0.01}, "spins along c": {"Fe": 0.081, "Ir": 0.003}}}, "ground_state": {"method": "r²SCAN", "program": "dft", "energy_above_hull_meV_per_atom": 61, "magnetic_order": "antiferromagnetic"}, "notes_on_the_results": {"notes": ["In the calculated order, spins are opposed in all of the Fe–Fe pairs at 2.63 Å and in all at 2.80 Å. The real crystal's pattern can be another.", "Spin–orbit coupling is added to the collinear state by second variation. In r²SCAN the spin moments within atomic spheres are Fe ±3.11, Ir ±0.04 μB.", "The easiest direction is [3 −1 0]. Spins along c cost 0.76 meV per magnetic atom more, and along [1 0.13 0], the hardest, 2.50. The barrier between the first two is K = 3.04 MJ/m³, to within about 0.19 from the k-points and how they are summed. The order has less symmetry than the crystal, and this is for the domain whose spins are reversed by the shortest step along [1 −1 0] and kept by that along [110].", "In meV per magnetic atom, the energy along c less that along [3 −1 0] is made of +0.72 from spin–orbit coupling in second variation with smearing, +0.02 from removing the smearing and +0.01 from the dipolar fields between the atoms (without a sample's shape). Half the change in each element's spin–orbit energy is Fe +0.45, Ir +0.21, Zn −0.02. That splits what two elements cause together equally between them, and would add up to the first part if second order were exact.", "Orbital moments are means over a site's atoms, projected on orthogonalised (Löwdin) atomic orbitals, in second variation, and positive where parallel to the atom's spin.", "The dipolar part is summed over the spin density of the run without spin–orbit coupling. It leaves out each atom's field on itself, taking an atom to be all the points that lie nearest to it.", "In its projected form, r²SCAN sees the spin density only along the direction that is being tested, so a tilt of the spins away from that direction has no exchange field.", "The finest k-mesh has 2,016 points. The directions' energies are summed on it by tetrahedra, which have no smearing but converge more slowly with the k-mesh. The density, the spin and orbital moments and the elements' shares have a Gaussian smearing of 0.1 eV. The PAW data and the cutoff, of 627 eV, are the defaults of the DFT code.", "The remaining notes are on the crystal's structure and ground state.", "In its magnetic order, a distortion shifts atoms by up to 0.01 Å, which is averaged out in the structure that is given."]}, "run_times": {"this_property": ["r²SCAN single point (12 atoms, 252 k-points, spin-polarised): 44 s on 8 vCPUs (Intel Xeon).", "NumPy and SciPy, dipolar sum over the spin density: 6 s on 8 vCPUs (Intel Xeon).", "r²SCAN single point with force-theorem magnetic anisotropy, continued from the converged state (12 atoms, 252 k-points, 2,016-point k-mesh for the non-self-consistent bands, spin-polarised): 12 min on 8 vCPUs (Intel Xeon).", "Together these used 1.7 vCPU-hours."]}}